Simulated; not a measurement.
{"formula": "AgBi3O2(PO4)2", "space_group": "P1", "property": "doping limits", "method": {"name": "r²SCAN supercells of the charged native defects, at one k-point, corrected for their size, and set against HSE06's band edges", "program": "VASP 6.6.1, with our DFT code for the band edges and the permittivity, and pydefect 0.10.1 for the correction", "known_error": "Where two crystals' limits differed by 0.75 eV or more, the one with the lower value had reached the higher measured carrier density in 26 of 26 p-type pairs, mostly against three oxides, and 36 of 47 n-type ones, and in wide gaps the limits can be too hopeful by 0.7 eV or more."}, "notes": ["The limits are from vacancies of Ag, Bi, P and O; the vacancy of a whole PO₄ ion; interstitial Ag, Bi, P and O; the antisites O on Ag, O on Bi, O on P, Ag on O, Bi on O, Bi on Ag, P on O, P on Ag, P on Bi and Ag on Bi. Of the sites of O, only three were calculated. Net charges are in brackets, with any spin. With its electrons paired, each is taken at its usual charges, or, if it has none, at growing charges of both signs, up to one that is too great for it, and beyond 4 only as far as its ions' full charges lead. Unpaired electrons are tried where one of those states has a level for them. A listed state needn't be the defect's stable one anywhere in the gap, and at a high charge may include carriers that the host traps beside it. No molecular ion was calculated as an interstitial. The supercell has 80 atoms, and its images lie 10.8 Å apart. There, at one mean-value k-point, away from Γ, VASP relaxed 223 defect structures with PBEsol, and then, with r²SCAN, each defect's best at each charge that it held. A relaxation stops, often at its first step in the second functional, once it is predicted to gain under 4 meV more in the first or 8 meV in the second, and that gain is counted. One that runs out of steps may have up to 50 meV left. The size correction (after Kumagai and Oba) uses a static permittivity of 17 to 32 by axis.", "A limit is the Fermi level at which the first of these native defects costs nothing, and says nothing of whether a dopant dissolves or is shallow.", "The remaining notes are on the crystal's structure and ground state.", "r²SCAN puts Cu's and Ag's filled d levels too high, so such a compound's gap is typically 0.8 to 1.5 eV too narrow, and can close.", "With spin–orbit coupling a gap in r²SCAN is usually too narrow, so it needn't be nearer the real one than the gap without."], "caution": "Some of these results are doubtful; see the notes after them.", "structure": {"cell": {"a": 5.673, "b": 6.636, "c": 6.885, "alpha": 105.64, "beta": 109.56, "gamma": 99.34}, "sites": [["Ag", "1a", 0, 0, 0], ["Bi", "1a", 0.18, 0.5857, 0.072], ["Bi", "1a", 0.4304, 0.1922, 0.7336], ["Bi", "1a", 0.7499, 0.4104, 0.327], ["P", "1a", 0.3911, 0.6506, 0.6555], ["P", "1a", 0.8098, 0.9665, 0.4295], ["O", "1a", 0.2112, 0.6411, 0.4251], ["O", "1a", 0.2132, 0.5123, 0.7303], ["O", "1a", 0.3527, 0.3189, 0.064], ["O", "1a", 0.5036, 0.8876, 0.8157], ["O", "1a", 0.5965, 0.0818, 0.4408], ["O", "1a", 0.6054, 0.5406, 0.6436], ["O", "1a", 0.6696, 0.7254, 0.2754], ["O", "1a", 0.8249, 0.3502, 0.0138], ["O", "1a", 0.9751, 0.0839, 0.3334], ["O", "1a", 0.9912, 0.9746, 0.6555]], "relaxed_in": "r²SCAN", "starting_structure": "a guess, made by putting other elements into another crystal's structure, and relaxing or resizing it with learned potentials"}, "values": {"host_band_gap_eV": 3.72, "p_type_limit_above_valence_band_eV": 1.29, "n_type_limit_below_conduction_band_eV": 1.97, "growth_for_these_limits": "the one that needs the least gas"}, "ground_state": {"method": "r²SCAN", "program": "our DFT code", "energy_above_hull_meV_per_atom": 5, "magnetic_order": "none"}, "notes_on_the_results": {"notes": ["Aligned by the mean electrostatic potential, HSE06's valence-band top lies 0.85 eV below r²SCAN's, and its conduction-band bottom 0.29 eV above r²SCAN's, whose gap is 2.58 eV with the supercell's settings. These values leave out spin–orbit coupling, which narrows the ground state's gap by 0.46 eV. The chemical potentials are bounded by the crystal's competing phases, calculated in our DFT code with r²SCAN at 0 K, and by O₂ at 1000 K and 1 bar, with free energies from CODATA and the NIST-JANAF tables. Any lower form of its own formula is ignored. These energies put the crystal 5 meV per atom above its competing phases of other formulas, which is within the functional's error, so it is taken as level with them, which narrows the chemical potentials' range or fixes them.", "p-type limit: 1.29 eV, counted from the valence-band top into the gap. With the Fermi level there, Bi on Ag (2+) costs nothing. This is with chemical potentials, counted from the elements at 0 K, of 0.00 eV for Ag, −2.50 eV for Bi, −7.94 eV for P and −0.52 eV for O, in equilibrium with elemental Ag, solid AgBi₆O₄(PO₄)₄ (structure by analogy), solid Bi₃O₃(PO₄) (structure by analogy) and solid BiPO₄ from the Materials Project. By these energies the crystal can't form from O₂ at 1000 K and 1 bar (−1.10 eV for O), so the growth that needs the least of that gas is taken, whether or not it is the best. For p-type doping it is usually the worst. The limit depends on how stable solid AgBi₆O₄(PO₄)₄ and solid Bi₃O₃(PO₄) really are, for which only a predicted structure was used.", "In that growth, with the Fermi level at the valence-band top, the formation energies, in the order in which the donors would pin it, are −2.57 eV for Bi on Ag (2+), −1.72 eV for the PO₄ vacancy (3+), −0.90 eV for the O vacancy (2+), −0.83 eV for Ag on O (3+), −0.72 eV for Bi on O (5+), 0.02 eV for Bi on O (4+, spin 1/2), 0.63 eV for interstitial P (5+), 0.40 eV for interstitial Bi (3+), 0.17 eV for interstitial Ag (+), 1.18 eV for interstitial P (4+, spin 1/2), 0.79 eV for the PO₄ vacancy (2+, spin 1/2), 0.94 eV for Ag on O (2+, spin 1/2), 1.54 eV for P on Bi (3+, spin 1/2), 1.73 eV for Bi on O (3+), 3.41 eV for P on O (5+), 1.43 eV for P on Bi (2+), 2.28 eV for interstitial Bi (2+, spin 1/2), 4.61 eV for P on O (4+, spin 1/2), 1.18 eV for the O vacancy (+, spin 1/2), 2.91 eV for P on Ag (2+), 3.59 eV for Bi on O (2+, spin 1/2), 6.02 eV for P on O (3+), 2.32 eV for Ag on O (+), 8.20 eV for P on O (2+, spin 1/2), 5.01 eV for O on P (+), 5.83 eV for O on Bi (+), 5.92 eV for Bi on O (+) and 10.15 eV for P on O (+). Where a defect costs more at a greater charge, by these energies it never takes that charge with the Fermi level in the gap. Bi on Ag (2+) has 5 O at 2.15 to 2.42 Å, where Ag had 5 O at 2.27 to 2.66 Å.", "n-type limit: 1.97 eV, counted from the conduction-band bottom into the gap. With the Fermi level there, Ag on Bi (2−) costs nothing. This is in the same growth. The limit depends on how stable solid AgBi₆O₄(PO₄)₄ and solid Bi₃O₃(PO₄) really are, for which only a predicted structure was used.", "In that growth, with the Fermi level at the conduction-band bottom, the formation energies, in the order in which the acceptors would pin it, are −3.94 eV for Ag on Bi (2−), −1.79 eV for the Ag vacancy (−), −8.86 eV for the P vacancy (5−), −5.07 eV for the Bi vacancy (3−), −6.70 eV for the P vacancy (4−, spin 1/2), −4.68 eV for O on Ag (3−), −7.26 eV for O on P (5−), −5.20 eV for O on P (4−, spin 1/2), −2.50 eV for the Bi vacancy (2−, spin 1/2), −1.21 eV for Ag on Bi (−, spin 1/2), −2.24 eV for interstitial O (2−), −3.11 eV for O on Bi (3−), −2.55 eV for O on P (3−), −5.84 eV for O on P (7−), −1.06 eV for O on Bi (2−, spin 1/2), −0.96 eV for O on Ag (2−, spin 1/2), −0.83 eV for O on P (2−, spin 1/2), 0.78 eV for O on Ag (−), 2.88 eV for Ag on O (3−), 5.98 eV for Bi on O (4−, spin 1/2), 1.55 eV for O on Bi (−), 3.62 eV for Ag on O (2−, spin 1/2), 2.09 eV for O on P (−), 6.47 eV for Bi on O (3−), 9.86 eV for P on O (3−), 7.67 eV for Bi on O (2−, spin 1/2), 4.00 eV for Ag on O (−), 10.62 eV for P on O (2−, spin 1/2), 7.14 eV for Bi on O (−) and 10.54 eV for P on O (−). Where a defect costs more at a greater charge, by these energies it never takes that charge with the Fermi level in the gap. For O on Bi (5−), a lower form of O on P (7−) and a lower form of Bi on O (3−) there is only a rough estimate from PBEsol, by which each would pin the Fermi level later. Ag on Bi (2−) has 5 O at 2.30 to 2.66 Å, where Bi had 5 O at 2.16 to 2.53 Å.", "HSE06 often falls short in a gap this wide. DD-RSH-CAM, a hybrid whose exact exchange follows the crystal's screening in r²SCAN, puts the band edges 5.1 eV apart, by our DFT code and without spin–orbit coupling. In oxides that is often 0.5 eV or more too wide. With its edges in place of HSE06's, the same defects would give a p-type limit of 2.33 eV and an n-type limit of 2.26 eV. In our tests on four oxides and nitrides, published n-type limits lay within about 0.2 eV of DD-RSH-CAM's, and three p-type ones between the two hybrids'.", "Interstitial Bi (5+), interstitial Bi (4+), O on Ag (+), O on Bi (3+), O on Bi (2+), O on P (3+), O on P (2+), Bi on Ag (4+), Bi on Ag (3+), P on O (7+), P on O (6+), P on Ag (4+) and P on Ag (3+) are left out, since each doesn't hold that charge here, and takes electrons from the valence band or from distant atoms. O on P (6−) is left out, since it doesn't hold that charge here, and gives electrons to the conduction band or to distant atoms. Whether a defect holds a charge was tested only in PBEsol or r²SCAN, so a state that is left out might be held with the Fermi level between r²SCAN's band edge and HSE06's. One of the runs for O on Bi (5−) gave no usable energy, so a cheaper form may have been missed. A hole or an electron in a wide orbital that is made of a band's own states is taken to move with that band's edge from r²SCAN to HSE06. The formation energies above include that change, which is 1.69 eV for O on Bi (+) and 0.85 eV for P on Bi (3+, spin 1/2)."]}, "run_times": {"this_property": ["Our DFT code, r²SCAN single point (16 atoms, 48 k-points): 19 s on 4 vCPUs (AMD EPYC).", "Our DFT code, HSE06 single point with band energies (16 atoms, 48 k-points, bands at 3 k-points): 3.0 min on 16 vCPUs (AMD EPYC).", "Our DFT code, r²SCAN single point with band energies (16 atoms, 100 k-points, bands at 4 k-points): 12 s on 16 vCPUs (AMD EPYC).", "Our DFT code, r²SCAN DFPT Γ-point phonons, permittivity and Born charges with their ground state (16 atoms, 80 k-points, further k-points of its own for the field's response): 92 s on 16 vCPUs (AMD EPYC).", "pydefect, finite-size charge corrections, 281 runs: 2 to 4 s each on 4 vCPUs, summing to 13 min.", "Our DFT code, r²SCAN DFPT permittivity and Born charges with their ground state (16 atoms, 80 k-points, further k-points of its own for the field's response): 28 s on 16 vCPUs (AMD EPYC).", "Our DFT code, RPA@r²SCAN dielectric matrix at one q-point with its ground state (16 atoms, 4 k-points, 943 empty bands, 150 eV screening cutoff): 30 s on 16 vCPUs (AMD EPYC).", "Our DFT code, DD-RSH-CAM single point (16 atoms, 48 k-points): 2.3 min on 16 vCPUs (AMD EPYC).", "Our DFT code, DD-RSH-CAM's screened stand-in single point with band energies (16 atoms, 48 k-points, bands at 3 k-points): 3.4 min on 16 vCPUs (AMD EPYC).", "Its runs, timed or not, include those on the perfect crystal, and any on an element, but not those behind its hull of competing phases."]}}